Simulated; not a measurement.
{"formula": "Ba2TmRuO6", "space_group": "Fm-3m", "property": "relaxed structure and formation energy", "method": {"name": "r²SCAN", "program": "our DFT code", "known_error": "On compounds of trivalent lanthanides with 4f in the core in our tests, it missed measured volumes by 1.5% and five formation enthalpies by 0.1 eV per atom on average. Its competing phases and elements may have used one too. Put on one zero, their energies agreed within 0.13 meV per atom in nine of ten, but about one magnetic run in fifty ended in another state."}, "notes": ["A learned potential took the relaxation's first steps, and DFT finished it. No distortion of lower symmetry was looked for, except any that an order of spins or orbitals brings, so the crystal may be unstable against one.", "The hull is built from a list of measured and predicted phases of these elements, in the same method. Most of those were relaxed by a learned potential and then loosely by DFT, which in a few left the potential's cell as it was.", "Our list of phases has no other structure of this formula, so none was compared.", "Tm is calculated as trivalent, with its 4f electrons held in the core, so their moment and levels are left out. Its PAW file is pslibrary's, regenerated with an added f projector that was set by agreement with VASP.", "Its gap is called direct or indirect in the zone of the magnetic cell, which is twice as large as the crystal's primitive cell and folds its bands.", "The calculation leaves out spin–orbit coupling, which is strong on Ru, and can change or remove the moments, and with them the order and any gap.", "r²SCAN can choose the wrong magnetic order, or give one to a crystal that really has none."], "caution": "Some of these results are doubtful; see the notes after them.", "structure": {"cell": {"a": 8.291}, "sites": [["Ba", "8c", 0.25, 0.25, 0.25], ["Tm", "4a", 0, 0, 0], ["Ru", "4b", 0.5, 0.5, 0.5], ["O", "24e", 0.2637, 0, 0]], "relaxed_in": "r²SCAN", "before_relaxation": {"source": "a calculated one from the Materials Project", "space_group": "Fm-3m", "cell": {"a": 8.388}, "sites": [["Ba", "8c", 0.25, 0.25, 0.25], ["Tm", "4a", 0, 0, 0], ["Ru", "4b", 0.5, 0.5, 0.5], ["O", "24e", 0.2629, 0, 0]]}}, "values": {"formation_energy_eV_per_atom": -2.798, "energy_above_hull_meV_per_atom": 0, "band_gap_eV": 0.91, "gap_is_direct": false, "least_direct_gap_eV": 1.1, "density_g_per_cm3": 7.47, "volume_Å3_per_atom": 14.25, "magnetic_order_without_4f_moments": "antiferromagnetic", "kind_of_order_is_decided_in_this_method": true, "net_moment_without_4f_moments_μB_per_formula_unit": 0.0, "dimensions_of_bonding": 3, "is_polar": false, "nearest_neighbours_Å": {"Ru–O": 1.96, "Tm–O": 2.19, "Ba–O": 2.93}, "neighbours": {"Ba": "12 O at 2.93 Å [BaO₁₂ cuboctahedron]", "Tm": "6 O at 2.19 Å [TmO₆ octahedron]", "Ru": "6 O at 1.96 Å [RuO₆ octahedron]", "O": "1 Ru at 1.96 Å, 1 Tm at 2.19 Å and 4 Ba at 2.93 Å"}, "shortest_distances_of_other_pairs_Å": {"Ba–Tm": 3.59, "Ba–Ru": 3.59}, "lowest_mixture_of_other_formulas": [{"formula": "Ba3TmRu2O9", "space_group": "P6_3/mmc", "share_of_atoms": 0.375, "formation_energy_eV_per_atom": -2.551}, {"formula": "Ba5Ru2O9(O2)", "space_group": "C2/c", "share_of_atoms": 0.225, "formation_energy_eV_per_atom": -2.271, "structure_is_from": "the Materials Project"}, {"formula": "Ba5Ru2O10", "space_group": "C222_1", "share_of_atoms": 0.212, "formation_energy_eV_per_atom": -2.357, "structure_is_by_analogy": true}, {"formula": "Tm2O3", "space_group": "Ia-3", "share_of_atoms": 0.188, "formation_energy_eV_per_atom": -4.005, "structure_is_from": "the Materials Project"}], "energy_above_that_mixture_meV_per_atom": -78}, "measured": ["The measured ordered moment of its Ru atoms is 2.13 μB, at 10 K, by neutron diffraction, on a powder (Doi et al., Journal of Materials Chemistry, 2003).", "The measured ordered moment of its Tm atoms is 1.91 μB, at 10 K, by neutron diffraction, on a powder (Doi et al., Journal of Materials Chemistry, 2003). The calculation holds the 4f electrons of Tm in the core, and so leaves out their moments. The order that was measured isn't listed here, so this moment says nothing for or against the calculated order.", "An ordered moment that is measured by neutrons includes the orbital part, and in an antiferromagnet is lowered by zero-point fluctuations of the spins, while a calculated one is the spin within a sphere."], "notes_on_the_results": {"notes": ["The formation energy is relative to bcc Ba, hcp Tm (with weak ferromagnetic 5d moments in r²SCAN; another order or stacking of that metal may lie slightly lower), hcp Ru and O₂ molecules.", "The Ba₅Ru₂O₁₀ in the mixture lies 10 meV per atom below a measured form, which is in space group P6_3/mmc (COD 4030644).", "The relaxed crystal is itself among the listed phases, one from the Materials Project, and the Materials Project or the COD lists a sample in its space group.", "Formation energies here have false steps from one lanthanide to the next. In our tests against measurement, and relative to La₂O₃, the sesquioxides in plain r²SCAN are bound too weakly by 0.4 eV for each Pr, 0.25 for Nd and 0.1 for Sm, and too strongly for Tb to Tm. The steps are smaller in alloys. The energy above the hull mostly cancels these steps. These calculations overstate the lanthanides' contraction. In our r²SCAN tests against measured cells, insulators' volumes were typically 2% too large with Pr or Nd and 1 to 2% too small with Dy to Tm, against 0.5% too large with Y, La or Lu.", "Without a U, the gap in r²SCAN of a compound with moments on an open d shell can be several times too narrow."]}, "run_times": {"relaxation_and_ground_state": ["The learned potential PET-OMat, first guess at the structure, which DFT may not use (10 atoms): 9 s on 4 vCPUs (AMD EPYC).", "Our DFT code, r²SCAN single point, 9 runs: from 5 s (10 atoms, 5×5×5 k-mesh, light settings) to 16 s (20 atoms, 64 k-points, spin-polarised, light settings) on 4 vCPUs (AMD EPYC), summing to 92 s.", "Our DFT code, r²SCAN single point (20 atoms, 150 k-points, spin-polarised): 11 s on 16 vCPUs (AMD EPYC).", "Our DFT code, r²SCAN relaxation (10 atoms, 5×5×5 k-mesh, spin-polarised, 5 steps): 13 s on 4 vCPUs (AMD EPYC).", "Our DFT code, r²SCAN single point with band energies, 2 runs (20 atoms, 150 k-points, spin-polarised): 9 s (bands at 12 k-points) and 26 s (bands at 68 k-points) on 16 vCPUs (AMD EPYC).", "Together these used 20 vCPU-minutes."]}}